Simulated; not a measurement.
{"material": "amorphous SiO₂/largely crystalline HfO₂ with an oxide layer of 50% Bi and 50% Rb", "family": "dipole layers between amorphous silica and largely crystalline hafnia", "design": {"dopant": "Rb", "codopant": "Bi", "share": 50}, "added_cations_1e14_per_cm2": {"Bi": 3.63, "Rb": 3.63}, "method": "Learned potentials made this structure. NEP89 quenched the two films, and PET-MAD relaxed them, and then, with every mass set to 25 u, melted the middle of the stack at 5000 K, held it at 3200 K for 4.5 ps, cooled it to 1400 K in 9 ps and then to 100 K, and relaxed it. r²SCAN at 500 eV (PAW, Γ point, dipole correction) then relaxed it for up to 12 steps, towards 0.12 eV/Å. Atoms tagged 0 stayed where the potentials put them, and those tagged 2 moved as one body. The undoped stacks' and crystalline oxides' values were calculated beforehand in the DFT code, with the same PAW files. A threshold shift is the vacuum step of a blank, which is the same stack with a layer of HfO₂, less this stack's.", "check_against_measurements": "This method missed its check: for six elements, differences between mean shifts were 0.32 V off, where 0.25 was allowed and predicting no change gives 0.44. That supports a large change's direction, and not its size. The other quantities are unchecked. No measured shift was compared for Bi. No measured shift was compared for Rb.", "limits": "There is no silicon channel, gate metal or fixed charge, and the layer was put at the interface by hand. The potentials have no explicit long-range electrostatics. PET-MAD's energies favour large dipoles more than r²SCAN's do, so it probably exaggerates differences between layers. The slab's free faces can set its gap. The melt's height is fixed by an assumed volume for each oxide, which the added thickness mostly repeats.", "note": "This is one small glass. Its step scatters from glass to glass by 0.6 to 1.2 V, depending on the layer, so only the mean of many is a prediction. A state's shares are as the DFT code divides it among the atoms, and another division would give other shares.", "zero_of_the_shifts": "The blank only adds HfO₂ to HfO₂, which should shift nothing, yet its vacuum step lies 0.26 ± 0.05 V from that of the stack with no layer, for an unknown cause. So the zero of these shifts is unsure by about that much, and those from the blank were mostly more negative than the measured ones.", "threshold_shift_of_all_cells_V": {"mean": -1.422, "standard_error": 0.084, "cells": 125, "mean_from_the_stack_with_no_layer": -1.171}, "r2SCAN": {"vacuum_step_hafnia_less_silica_eV": 1.191, "slab_gap_eV": 2.728, "highest_filled_state_shares": {"O": 0.94, "Si": 0.03, "Hf": 0.01, "Rb": 0.01, "Bi": 0.0}, "lowest_empty_state_shares": {"O": 0.64, "Si": 0.27, "Hf": 0.0, "Rb": 0.06, "Bi": 0.02}, "threshold_shift_V": -2.586, "largest_force_left_eV_per_angstrom": 0.548, "dopants": {"Bi": {"effective_coordination_number": 3.2, "oxygen_bond_angstrom": 2.155, "share_of_its_oxygens_on_Si": 0.5, "share_of_its_oxygens_on_Hf": 0.5}, "Rb": {"effective_coordination_number": 4.72, "oxygen_bond_angstrom": 2.924, "share_of_its_oxygens_on_Si": 0.65, "share_of_its_oxygens_on_Hf": 0.47}}, "Si_O_Si_bridges": 42, "oxygens_on_one_Si": 12, "O_O_bonds": 0}, "structure_from_the_learned_potentials": {"cell_angstrom": [10.5, 10.5, 30.0], "elements": "O O Si O Si O O O O O Si Si O O O O O O O Si O O Si O O O O O Si O O O O Si O Si O Si O O Si O O O Si O O O Si O Si Si Si Si Si O O O O O O O O O Si Si Si Si O Si O Si O O O Hf O O O O O O O Hf Hf O O O O O Hf Hf O O O O O O Hf Hf O O Hf O Hf O O Hf Hf O Hf Hf O O Hf O Hf O O Hf O O O O O O Hf O Hf O O Hf O O O Hf O Hf Hf O O Hf Hf O O Rb Bi O O Bi Rb Rb O O Rb Bi O O O Bi", "tags": "1110110010000111110001001100101010111010100110110100000000110000011111112122121211122221112122111121111112211221122212222121222211221112112221121111111111111111", "positions_angstrom": [[9.342, 6.674, 14.405], [10.135, 4.838, 9.692], [1.391, 0.781, 9.501], [2.556, 7.418, 8.886], [2.695, 3.418, 10.914], [7.503, 8.18, 12.925], [2.048, 0.667, 8.059], [3.734, 3.728, 6.126], [1.459, 9.688, 9.992], [0.396, 8.59, 7.842], [4.088, 7.032, 8.536], [5.14, 9.681, 7.007], [4.251, 5.845, 7.449], [2.165, 8.065, 18.846], [8.86, 2.966, 13.459], [6.452, 2.993, 12.338], [0.14, 7.362, 10.025], [9.413, 6.325, 11.93], [7.866, 5.01, 7.737], [4.957, 4.532, 6.81], [5.914, 10.472, 8.209], [8.136, 0.02, 9.6], [1.022, 4.642, 8.7], [4.654, 8.32, 7.746], [8.599, 2.177, 11.007], [6.408, 8.646, 10.321], [7.579, 8.41, 8.037], [7.849, 2.363, 8.476], [7.907, 2.18, 12.475], [9.134, 9.117, 5.965], [7.633, 0.567, 12.815], [1.551, 3.405, 7.788], [6.91, 4.153, 10.103], [1.189, 8.236, 9.19], [8.166, 9.663, 15.045], [9.507, 6.243, 10.31], [6.112, 5.809, 11.773], [7.139, 3.821, 8.556], [9.693, 9.002, 12.93], [9.204, 5.132, 5.594], [9.035, 7.46, 13.047], [6.347, 9.361, 5.932], [3.873, 10.435, 6.334], [2.182, 4.583, 9.855], [8.236, 9.66, 13.466], [7.524, 7.031, 5.85], [5.672, 8.112, 18.822], [2.352, 1.85, 10.341], [2.306, 0.413, 6.476], [4.342, 3.681, 11.043], [7.704, 5.474, 6.188], [7.001, 9.549, 9.032], [0.225, 5.644, 5.981], [2.143, 3.384, 6.246], [7.676, 8.526, 6.412], [5.615, 3.677, 8.027], [6.231, 4.824, 5.782], [2.024, 1.841, 5.742], [5.072, 6.605, 9.725], [10.37, 1.355, 9.343], [0.423, 7.21, 5.525], [0.58, 5.734, 7.575], [1.295, 9.807, 5.81], [1.266, 4.502, 5.417], [0.193, 8.676, 6.25], [6.456, 6.955, 10.534], [5.884, 4.193, 11.35], [8.763, 1.512, 9.564], [7.949, 6.603, 9.956], [2.272, 5.726, 17.19], [5.784, 0.36, 19.112], [5.652, 2.472, 17.045], [9.255, 6.904, 22.749], [2.338, 0.158, 18.985], [7.505, 9.656, 24.522], [5.758, 8.368, 24.142], [3.968, 0.278, 20.948], [2.26, 4.384, 22.559], [3.992, 8.262, 20.682], [4.009, 1.974, 24.581], [9.376, 8.039, 18.774], [5.551, 2.969, 18.676], [5.748, 5.602, 18.933], [9.262, 3.125, 24.147], [0.507, 0.54, 23.048], [5.763, 4.376, 22.562], [0.511, 1.974, 24.576], [1.208, 1.266, 17.022], [2.309, 2.701, 18.966], [7.478, 5.5, 20.895], [9.256, 8.368, 24.141], [9.269, 9.393, 20.418], [4.003, 9.658, 24.516], [7.507, 7.216, 24.569], [4.294, 1.496, 17.129], [4.074, 3.014, 20.746], [0.506, 3.012, 20.647], [7.532, 6.961, 17.033], [7.507, 5.785, 23.042], [7.647, 1.468, 19.116], [7.587, 0.265, 20.91], [0.557, 5.523, 20.863], [5.78, 9.396, 20.46], [0.529, 0.304, 20.842], [2.233, 9.332, 20.516], [4.004, 7.218, 24.568], [4.007, 4.413, 24.514], [2.281, 4.09, 20.466], [0.534, 1.572, 19.113], [0.503, 9.659, 24.513], [4.006, 5.787, 23.042], [7.482, 6.822, 19.002], [9.346, 2.742, 18.796], [7.511, 1.972, 24.583], [4.008, 0.54, 23.054], [0.509, 4.415, 24.51], [4.09, 6.874, 19.161], [5.761, 9.626, 22.564], [2.258, 6.906, 22.744], [5.762, 3.122, 24.149], [2.26, 1.654, 22.76], [9.285, 0.235, 18.887], [5.757, 6.9, 22.752], [7.532, 8.264, 20.521], [2.255, 9.63, 22.558], [9.26, 4.379, 22.559], [2.26, 3.126, 24.145], [5.76, 1.651, 22.767], [4.011, 1.56, 19.302], [7.461, 2.992, 20.484], [9.258, 1.655, 22.763], [7.509, 0.537, 23.055], [2.304, 5.428, 18.864], [0.478, 8.232, 20.741], [3.545, 6.743, 17.095], [2.256, 8.37, 24.138], [0.504, 3.286, 15.063], [5.774, 4.226, 20.411], [0.506, 5.789, 23.037], [7.512, 4.412, 24.517], [9.251, 9.63, 22.562], [9.232, 4.118, 20.408], [0.432, 6.79, 19.227], [0.508, 7.219, 24.564], [9.216, 5.516, 18.975], [5.508, 5.976, 15.261], [0.125, 4.212, 13.34], [0.759, 9.12, 15.978], [2.634, 4.423, 16.349], [2.356, 9.696, 16.978], [4.829, 0.531, 11.455], [8.614, 4.035, 16.388], [3.986, 5.555, 20.854], [0.77, 6.35, 17.128], [5.967, 9.596, 16.568], [2.349, 2.468, 15.7], [5.649, 3.499, 15.872], [7.07, 1.647, 17.165], [1.999, 3.485, 12.341], [9.372, 8.027, 16.244]]}, "structure_after_r2SCAN": {"cell_angstrom": [10.5, 10.5, 30.0], "elements": "O O Si O Si O O O O O Si Si O O O O O O O Si O O Si O O O O O Si O O O O Si O Si O Si O O Si O O O Si O O O Si O Si Si Si Si Si O O O O O O O O O Si Si Si Si O Si O Si O O O Hf O O O O O O O Hf Hf O O O O O Hf Hf O O O O O O Hf Hf O O Hf O Hf O O Hf Hf O Hf Hf O O Hf O Hf O O Hf O O O O O O Hf O Hf O O Hf O O O Hf O Hf Hf O O Hf Hf O O Rb Bi O O Bi Rb Rb O O Rb Bi O O O Bi", "tags": "1110110010000111110001001100101010111010100110110100000000110000011111112122121211122221112122111121111112211221122212222121222211221112112221121111111111111111", "positions_angstrom": [[9.458, 6.556, 14.459], [10.162, 4.864, 9.714], [1.406, 0.797, 9.515], [2.556, 7.418, 8.886], [2.73, 3.452, 10.932], [7.564, 8.253, 13.216], [2.048, 0.667, 8.059], [3.734, 3.728, 6.126], [1.458, 9.694, 9.981], [0.396, 8.59, 7.842], [4.088, 7.032, 8.536], [5.14, 9.681, 7.007], [4.251, 5.845, 7.449], [2.494, 9.507, 19.572], [9.093, 2.902, 13.498], [6.594, 3.062, 12.412], [0.16, 7.365, 10.033], [9.363, 6.44, 11.953], [7.866, 5.01, 7.737], [4.957, 4.532, 6.81], [5.914, 10.472, 8.209], [8.15, 0.02, 9.571], [1.022, 4.642, 8.7], [4.654, 8.32, 7.746], [8.619, 2.177, 11.008], [6.456, 8.63, 10.328], [7.579, 8.41, 8.037], [7.849, 2.363, 8.476], [8.051, 2.205, 12.536], [9.134, 9.117, 5.965], [7.721, 0.591, 12.85], [1.551, 3.405, 7.788], [6.922, 4.136, 10.102], [1.189, 8.236, 9.19], [8.292, 9.971, 15.184], [9.515, 6.266, 10.355], [6.168, 5.833, 11.742], [7.139, 3.821, 8.556], [9.768, 9.004, 13.116], [9.204, 5.132, 5.594], [9.075, 7.463, 13.225], [6.347, 9.361, 5.932], [3.873, 10.435, 6.334], [2.232, 4.583, 9.811], [8.331, 9.73, 13.626], [7.524, 7.031, 5.85], [6.099, 9.519, 19.551], [2.355, 1.869, 10.355], [2.306, 0.413, 6.476], [4.406, 3.662, 11.087], [7.704, 5.474, 6.188], [7.001, 9.549, 9.032], [0.225, 5.644, 5.981], [2.143, 3.384, 6.246], [7.676, 8.526, 6.412], [5.615, 3.677, 8.027], [6.231, 4.824, 5.782], [2.024, 1.841, 5.742], [5.084, 6.619, 9.711], [10.379, 1.362, 9.317], [0.423, 7.21, 5.525], [0.58, 5.734, 7.575], [1.295, 9.807, 5.81], [1.266, 4.502, 5.417], [0.193, 8.676, 6.25], [6.484, 6.94, 10.503], [5.948, 4.202, 11.393], [8.773, 1.514, 9.571], [7.971, 6.582, 9.907], [2.558, 7.076, 17.99], [6.164, 1.788, 19.899], [5.991, 3.894, 17.837], [9.636, 8.345, 23.538], [2.667, 1.554, 19.7], [7.886, 11.098, 25.312], [6.139, 9.809, 24.932], [4.313, 1.695, 21.705], [2.64, 5.825, 23.349], [4.363, 9.67, 21.382], [4.39, 3.415, 25.371], [9.703, 9.446, 19.722], [5.893, 4.393, 19.457], [6.171, 7.021, 19.687], [9.642, 4.566, 24.937], [0.888, 1.981, 23.838], [6.144, 5.817, 23.352], [0.892, 3.415, 25.366], [1.384, 2.7, 17.814], [2.662, 4.112, 19.752], [7.872, 6.962, 21.655], [9.637, 9.81, 24.931], [9.634, 10.834, 21.243], [4.383, 11.099, 25.306], [7.887, 8.658, 25.359], [4.653, 2.883, 17.918], [4.447, 4.432, 21.52], [0.875, 4.445, 21.459], [8.16, 8.433, 17.794], [7.888, 7.226, 23.832], [8.0, 2.92, 19.946], [7.943, 1.706, 21.704], [0.929, 6.956, 21.661], [6.14, 10.818, 21.24], [0.924, 1.738, 21.636], [2.616, 10.767, 21.302], [4.385, 8.66, 25.358], [4.388, 5.855, 25.304], [2.654, 5.504, 21.266], [0.866, 3.011, 19.955], [0.884, 11.1, 25.303], [4.386, 7.228, 23.832], [7.92, 8.274, 19.865], [9.702, 4.187, 19.608], [7.892, 3.413, 25.373], [4.389, 1.981, 23.844], [0.89, 5.856, 25.3], [4.513, 8.262, 19.886], [6.142, 11.068, 23.354], [2.639, 8.348, 23.534], [6.142, 4.563, 24.939], [2.641, 3.095, 23.55], [9.636, 1.689, 19.73], [6.138, 8.342, 23.542], [7.862, 9.695, 21.372], [2.636, 11.071, 23.348], [9.64, 5.82, 23.349], [2.641, 4.567, 24.934], [6.141, 3.092, 23.557], [4.364, 2.965, 20.066], [7.817, 4.443, 21.289], [9.639, 3.096, 23.553], [7.89, 1.978, 23.845], [2.622, 6.829, 19.646], [0.896, 9.673, 21.566], [3.911, 7.96, 17.831], [2.637, 9.812, 24.928], [0.895, 3.952, 15.263], [6.133, 5.654, 21.198], [0.887, 7.23, 23.827], [7.893, 5.854, 25.307], [9.632, 11.071, 23.352], [9.61, 5.564, 21.205], [0.773, 8.253, 20.067], [0.888, 8.66, 25.354], [9.622, 6.929, 19.744], [6.109, 7.413, 16.131], [0.192, 4.438, 13.494], [0.239, 10.582, 17.285], [2.444, 5.749, 17.095], [2.168, 11.007, 17.806], [4.77, 0.69, 12.011], [9.286, 5.009, 16.965], [4.369, 6.986, 21.59], [1.138, 7.882, 17.926], [6.786, 11.05, 17.301], [2.687, 3.771, 16.53], [5.893, 4.919, 16.662], [7.444, 3.123, 17.951], [2.03, 3.601, 12.334], [9.809, 8.806, 16.596]]}, "run_times": ["melt and quench of 2 cells with the learned potential PET-MAD, 64 runs (160 atoms): 1,852 to 6,949 s each on 4 vCPUs (AMD EPYC, Intel Xeon).", "r²SCAN relaxation, 125 runs (160 atoms): 99 to 931 s each on 16 vCPUs (AMD EPYC, Intel Xeon).", "HSE06 single point, 3 runs (160 atoms): 389 to 431 s each on 16 vCPUs (AMD EPYC)."]}